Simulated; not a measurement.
{"formula": "RbICl2", "space_group": "R-3m", "property": "spin–orbit splittings at the band edges", "method": {"name": "r²SCAN with spin–orbit coupling", "program": "dft", "known_error": "In our tests on 11 semiconductors with no atom heavier than tellurium, r²SCAN's split-off energies were typically 5% under the measured ones (in Carrier and Wei, arXiv:cond-mat/0403409), while its gaps are usually too narrow, and its spin splittings have had only one test against measurement (Sakano et al., arXiv:1205.3005)."}, "notes": ["The bands, and so the gap, were made self-consistent with spin–orbit coupling, with no atom moved.", "The crystal has an inversion, which with time reversal keeps every level twofold, so no band's spins are split.", "Coordinates of k are in the reciprocal axes of the conventional cell.", "The remaining notes are on the crystal's structure and ground state.", "The gap of a halide in r²SCAN+rVV10 is typically 25 to 35% too narrow, by our tests."], "caution": "The crystal's structure or ground state is in some doubt; see the notes after the results.", "structure": {"cell": {"a": 6.034, "c": 12.198}, "sites": [["Rb", "3a", 0, 0, 0], ["I", "3b", 0, 0, 0.5], ["Cl", "6c", 0, 0, 0.2907]], "relaxed_in": "r²SCAN+rVV10", "starting_structure": "a calculated one from the Alexandria database"}, "values": {"r²SCAN_gap_without_the_coupling_eV": 2.32, "r²SCAN_gap_with_the_coupling_eV": 2.25, "valence_top_at": "zone-boundary point k = (0, 0, 1.5)", "conduction_bottom_at": "near k = (0, 0, 0.69)", "valence_spin_splitting_meV": 0, "valence_spin_splitting_coefficient_α_eV_Å": 0, "conduction_spin_splitting_meV": 0, "conduction_spin_splitting_coefficient_α_eV_Å": 0}, "ground_state": {"method": "r²SCAN+rVV10", "program": "dft", "energy_above_hull_meV_per_atom": 22, "magnetic_order": "none"}, "notes_on_the_results": {"notes": ["Without the coupling, neither edge is a threefold level that lies clear of the other bands, so no split-off energy is given.", "The remaining notes are on the crystal's structure and ground state.", "The crystal lies 22 meV per atom above another structure of this formula, one from our own calculations in space group Pnma."]}, "run_times": {"this_property": ["r²SCAN single point, 2 runs (4 atoms): 4 s (80 k-points) and 6 s (7×7×7 k-mesh) on 4 vCPUs (Intel Xeon).", "r²SCAN single point with band energies, 2 runs (4 atoms, 80 k-points): 6 s (bands at 12 k-points) and 7 s (bands at 71 k-points) on 4 vCPUs (Intel Xeon).", "r²SCAN+SOC single point with band energies (4 atoms, 80 k-points, with a search for the band edges over many further k-points): 7 s on 16 vCPUs (Intel Xeon).", "Together these used 3.4 vCPU-minutes."]}}